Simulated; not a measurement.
{"what": "Modifying a surface, as before an etch: added H, on bare Pt(111)", "coverage": "4 H atoms in the cell, which is 5.0 per nm², or 1/3 for each (1×1) cell of the unreconstructed face", "series": "The coverage changes, through 1, 3, 4, 6, 9, 12, 18 and 24 in the cell.", "method": "Plane-wave PAW DFT in our DFT code, with a smooth cutoff centred on 570 eV, a shifted 4×4 mesh, a dipole correction, and Gaussian smearing of 0.2 eV, extrapolated to zero. Slabs and gases were relaxed in r²SCAN+rVV10. RPBE and rev-vdW-DF2 are single points on the r²SCAN+rVV10 structures and lattice, and of those only rev-vdW-DF2 has dispersion. The cell keeps the untreated lattice, so a modified layer can be strained. Energies have no zero-point, thermal or spin–orbit terms, and none is a barrier. Each slab's energy had a search for lower electronic states, spin-polarised ones included. Each gas is the lowest of a few shapes, in each functional's own lowest spin, which needn't be the measured ground state.", "starting_surface": "Pt₆₀, over 80.1 Å². The slab was cut from the bulk crystal, with 5 atomic layers. The lowest 2 are held at the bulk's places.", "search": "Basin hopping with short anneals, on the learned potentials PET-MAD-XS and PET-MAD-S (1.6), which have no spin, tried 8,995 structures, with the added atoms on the surface, in its bonds and beneath it. The lowest structures at a lower coverage (repeated at other sites) were also tried here, first on a learned potential. The structure shown was missed by this coverage's own search, and made by repeating a lower coverage's changes at other sites. The surface's own atoms could move, but none was added or lost. A structure didn't count if a molecule had come off (but for a hydride that hydrogen bonds hold), if two like added atoms had bonded, if one lay among the held atoms, or if it stood over 6 Å above the starting top. DFT calculated 17 of them and relaxed 14, with PET-MAD-S choosing the optimiser's steps. The lowest in this cell needn't be the real surface's form, nor one that it can reach.", "known_errors": "This kind's check against measurements passed for structures, and missed for energies and levels. In r²SCAN+rVV10, 25 bond lengths of adatoms on metals, Si and Ge were off by a mean 1.3% (0.03 Å), and the commonest site was right in all 30 layers, though for I on Ni(100) the lowest structure was a rebuilt one, and not the measured overlayer. It overbound H, O, Cl and I on metals by a mean 12% of the bond to the free atom (0.41 eV in 14 cases, against a mark of 8%), and by 28% in the four with a halogen. On those 14, rev-vdW-DF2 erred by 12% and RPBE by 5%. They take the lowest calculated coverage, which can be below the measured one. In r²SCAN+rVV10, eight changes of a work function, ionisation energy or electron affinity were off by a mean 38% (0.51 eV, against a mark of 25%), and 11 of 12 measured signs were right. The largest error was 87% (2.6 eV), for O on diamond, where the search found a rebuilt layer that the real surface needn't have. Against nine measured enthalpies of reactions among main-group gases, the bare electronic energies were off by a mean 2% (0.16 eV) in r²SCAN+rVV10, 8% in RPBE, 5% in rev-vdW-DF2 and 2% in HSE06. Against four of tungsten's fluorides, which also lack spin–orbit coupling, r²SCAN+rVV10 overbound by a mean 7% (0.9 eV). Removal energies haven't been checked against measurements, and aren't etch rates. They can jump by several eV between coverages, with how well the hole heals. Of about 1,600 whose remaining atoms another calculation also reached, a fifth were over 10% lower with the rest in its lowest known form. RPBE's removal energies can be far below the others'. In one test each on Si, TiN and HfO₂, relaxing the slabs in RPBE at its own volume raised them by 1, 5 and 19% (up to 0.65 eV), which closed under a fifth of that difference. A second search, twice as hard and from another seed, ended over 0.05 eV a cell above or below the first in 3 of 78 plain overlayers, and in 33 of 76 rebuilt layers. Those 33 differed by a median 3% of the mean reaction energy (0.04 eV), and four by over 10%. On the same structures and one k-point, VASP differed from our DFT code by a mean 0.7% in both 173 reaction energies (0.01 eV) and 100 removal energies (0.03 eV).", "doubts": ["Some of these results are doubtful; see the notes after them."], "lowest_structure_in_r²SCAN+rVV10": "The added atoms lie on the surface, and break none of its back bonds.", "reaction_energies_eV (negative is downhill)": [{"reaction": "1/2 H₂(g) → H(surface)", "mean_from_the_starting_surface": {"r²SCAN+rVV10": -0.58, "RPBE": -0.39, "rev-vdW-DF2": -0.5}, "methods_on_its_sign": "they agree", "mean_from_3_to_4_in_the_cell": {"r²SCAN+rVV10": -0.57, "RPBE": -0.35, "rev-vdW-DF2": -0.48}}, {"reaction": "H(g) → H(surface)", "mean_from_the_starting_surface": {"r²SCAN+rVV10": -2.92, "RPBE": -2.68, "rev-vdW-DF2": -2.93}, "methods_on_its_sign": "they agree"}], "taking_off_an_atom": {"about": "The energy to take one atom of the surface into the gas, alone or with ligands from within 5 Å. PET-MAD-S ranked up to 12 unlike atoms that have enough within that reach, mostly with only their own and the nearest others, and DFT relaxed what the easiest of those left behind. That had no further search, so each value is an upper bound on its reaction's energy in this cell. A lone atom was taken from a modified site. Bonds and moves are net changes, since a like atom can drop into the hole. Only these products were tried.", "from_this_surface": [{"leaves_as": "PtH(g)", "its_unpaired_electrons_in_r²SCAN+rVV10": 1, "energy_eV": {"r²SCAN+rVV10": 6.53, "RPBE": 4.96, "rev-vdW-DF2": 6.13}, "methods_on_the_sign": "they agree", "bonds_cut": {"Pt–Pt": 9, "Pt–H": 1}, "its_ligands": "It had none of its 1 ligand, and took 1 from other atoms.", "atoms_tried": 2, "largest_move_of_the_rest_Å": 0.22, "doubts": ["Some of these results are doubtful; see the notes after them."], "notes_on_the_results": {"doubts": ["It's magnetic in r²SCAN+rVV10 (4.3 μB over all atoms) but hardly or not at all in RPBE, so that may be r²SCAN's known excess of magnetism."]}}], "from_the_starting_surface": [{"leaves_as": "Pt(g)", "its_unpaired_electrons_in_r²SCAN+rVV10": 2, "energy_eV": {"r²SCAN+rVV10": 7.4, "RPBE": 5.82, "rev-vdW-DF2": 7.03}, "methods_on_the_sign": "they agree", "bonds_cut": {"Pt–Pt": 9}, "atoms_tried": 1, "largest_move_of_the_rest_Å": 0.11, "doubts": ["Some of these results are doubtful; see the notes after them."], "notes_on_the_results": {"doubts": ["It's magnetic in r²SCAN+rVV10 (11.0 μB over all atoms) but hardly or not at all in RPBE, so that may be r²SCAN's known excess of magnetism."]}}]}, "the_modified_layer": {"about": "All in r²SCAN+rVV10, as means over each group. For the surface's own atoms, two numbers are the values before and after the modification. Bonds are judged by distance. A back bond joins two of the starting surface's atoms, other than H and terminal groups, and counts as broken once it's 25% longer or another atom has gone into it. ICOHP (more negative for a stronger covalent bond, and not a bond energy) and the bond order ICOBI come from our DFT code's own, still provisional projection, and compare only between bonds of the same elements. Bader's charges are left out where their basins are in doubt. Löwdin's depend on the projection, and show only trends.", "added_atoms": [{"atoms": "4 H, bonded to 1 Pt", "height_over_those_Å": 1.54, "Bader_charge_e": 0.03, "Löwdin_charge_e": -0.05, "H–Pt": {"length_Å": 1.543, "ICOHP_eV": -3.85, "ICOBI": 0.65}}], "lowest_and_highest_added_atom_over_the_starting_top_Å": [1.67, 1.67], "mean_distance_to_the_nearest_like_added_atom_Å": {"H": 4.81}, "the_surface's_atoms": [{"atoms": "4 Pt, bonded to 1 H of the added atoms", "rise_Å": 0.13, "Bader_charge_e": [-0.05, -0.03], "change_of_Löwdin_charge_e": 0.12, "size_of_the_Hirshfeld_moment_μB": [0.18, 0.03], "back_bonds_an_atom": {"before": 9.0, "kept": 9.0}, "kept_back_bonds": {"to": "Pt", "length_Å": [2.782, 2.81], "ICOHP_eV": [-1.08, -0.99], "ICOBI": [0.184, 0.158]}}], "broken_back_bonds_in_the_cell": 0, "the_cell's_net_and_summed_absolute_moments_μB": {"before": [14.55, 14.5], "after": [8.2, 8.2]}}, "levels_eV": {"work_function_before_and_after": {"r²SCAN+rVV10": [5.79, 5.57], "RPBE": [5.5, 5.3], "rev-vdW-DF2": [5.93, 5.66]}, "its_change": {"r²SCAN+rVV10": -0.23, "RPBE": -0.2, "rev-vdW-DF2": -0.27}}, "other_structures": {"others_that_r²SCAN+rVV10_relaxed_to_within_0.01_to_0.2_eV_a_cell": 5, "some_with_other_sites_or_bonds (which needn't be the next lowest)": [{"r²SCAN+rVV10_energy_above_this_one_eV_a_cell": 0.09, "added_atoms": "2 H bonded to 1 Pt; 2 H bonded to 3 Pt, in an fcc hollow. Broken bonds of the surface's own: 0."}, {"r²SCAN+rVV10_energy_above_this_one_eV_a_cell": 0.15, "added_atoms": "3 H bonded to 3 Pt, in an fcc hollow; 1 H bonded to 1 Pt. Broken bonds of the surface's own: 0."}, {"r²SCAN+rVV10_energy_above_this_one_eV_a_cell": 0.72, "added_atoms": "3 H bonded to 3 Pt; 1 H bonded to 2 Pt. Broken bonds of the surface's own: 12. New ones: 12."}]}, "structure": {"about": "Relaxed in r²SCAN+rVV10, in Cartesian Å, and without its 36 deepest atoms.", "cell": [[9.615, 0.0, 0.0], [-4.807, 8.327, 0.0], [0.0, 0.0, 29.0]], "added": ["H 1.60 2.78 12.72", "H 6.41 2.78 12.72", "H -0.80 6.94 12.72", "H 4.01 6.94 12.72"], "others": ["Pt 1.60 2.77 11.18", "Pt 6.41 2.77 11.18", "Pt -0.80 6.93 11.18", "Pt 4.00 6.94 11.18", "Pt 4.00 1.38 11.06", "Pt 8.81 1.38 11.06", "Pt -0.81 4.16 11.06", "Pt 6.41 5.55 11.06", "Pt -3.21 8.32 11.06", "Pt 1.60 5.55 11.06", "Pt 1.60 8.32 11.06", "Pt 4.00 4.16 11.06", "Pt 8.00 2.77 8.79", "Pt 3.19 2.77 8.79", "Pt 0.81 1.40 8.79", "Pt -1.60 5.56 8.79", "Pt 0.81 4.15 8.79", "Pt 0.79 6.94 8.79", "Pt 5.60 6.94 8.79", "Pt -1.60 8.32 8.79", "Pt 5.61 1.40 8.79", "Pt 5.61 4.15 8.79", "Pt 3.21 5.56 8.79", "Pt 3.21 8.32 8.79"]}, "notes_on_the_results": {"doubts": ["It's magnetic in r²SCAN+rVV10 (8.2 μB over all atoms) but hardly or not at all in RPBE, so that may be r²SCAN's known excess of magnetism.", "Of the starting surface: It's magnetic in r²SCAN+rVV10 (14.5 μB over all atoms) but hardly or not at all in RPBE, so that may be r²SCAN's known excess of magnetism."]}, "run_times": ["r²SCAN+rVV10 relaxation of the starting surface in our DFT code, with other functionals' single points (60 atoms): 2,117 s on 16 vCPUs (AMD EPYC).", "r²SCAN+rVV10 relaxations of a gas in our DFT code, with other functionals' single points, 4 runs (1 to 2 atoms): 29 to 1,195 s each on 8 vCPUs (AMD EPYC).", "relaxations with the treatment undone, on the learned potential PET-MAD-S (1.6): 19 s on 32 vCPUs (Intel Xeon 6975P-C).", "r²SCAN+rVV10 relaxations of the surfaces that products leave behind, in our DFT code, with other functionals' single points, 3 runs (59 to 62 atoms): 1,170 to 2,643 s each on 32 vCPUs (AMD EPYC, AMD EPYC 9755, Intel Xeon 6975P-C).", "basin hopping on the learned potentials PET-MAD-XS and PET-MAD-S (1.6), 2 runs (64 atoms): 886 to 936 s each on 16 vCPUs (AMD EPYC).", "r²SCAN+rVV10 relaxations of a coverage's candidates in our DFT code, with other functionals' single points, 2 runs (64 atoms): 2,795 to 6,844 s each on 32 vCPUs (AMD EPYC, AMD EPYC 9755).", "relaxations with a learned potential, and not DFT (64 atoms): 1 s on one shared H100."]}